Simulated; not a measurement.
{"formula": "Bi4In2S9", "space_group": "P-3c1", "property": "thermal expansion", "method": {"name": "the quasi-harmonic approximation to first order (Grüneisen's relation), by finite displacements in r²SCAN+rVV10", "program": "The DFT code for the forces and stresses, with our own scripts for the phonons and their sums", "known_error": "In our test of r²SCAN on 31 insulators without moments, mostly simple and all bonded in three dimensions, the mean coefficient near 300 K was typically 9% from the measured one, and nine in ten were within 20%, while the seven whose axes were compared, all uniaxial, were typically 1 × 10⁻⁶/K off along an axis and 4 at worst, which a crystal that expands more may exceed."}, "notes": ["The phonons are frozen waves at 2 special wavevectors, in supercells of up to 60 atoms, with the crystal pulled and pushed by up to 0.8%.", "The modes and the stiffness are kept as at 0 K, so above 300 K a real crystal's coefficient usually rises further than these do.", "The full quasi-harmonic approximation, which lets the crystal soften as it swells, tends to overshoot in insulators. Here the full approximation takes each frequency as a straight line in the strain. In our test on seven cubic crystals, a fifth to a third of its rise over the first-order value came from that simplification.", "The listed modes are at the volume of 0 K, and their Grüneisen parameters are for pressure from all sides. A single mode's is less sure than a group's, above all at a low frequency.", "Left out are defects, melting and other changes of phase, and any anharmonicity beyond the modes' shift with strain.", "A mean coefficient is over the directions, and at one temperature unless a range is named. The bulk moduli are Reuss's bound. Those at 0 and 300 K are the static lattice's at those temperatures' volumes, so they have only the softening that comes from swelling. The modes are grouped by frequency, and their Grüneisen parameters are weighted by heat capacity. Those, the thermal pressures and any compliances are at the volume of 0 K with zero-point motion, and the mean coefficient is the thermal pressure over three times the modulus there.", "The vibrations are calculated without spin–orbit coupling, which can shift them with such heavy atoms.", "The remaining notes are on the crystal's structure and ground state.", "The ground state's band edges weren't searched for again with spin–orbit coupling, so its gap with that may be too wide. The ground state's two gaps alone don't show whether spin–orbit coupling has inverted the bands.", "Without spin–orbit coupling, the gap in r²SCAN+rVV10 of a compound of Pb, Bi or Po can be far wider than the real one, as it is in PbTe and Bi₂Te₃.", "With spin–orbit coupling a gap in r²SCAN+rVV10 is usually too narrow, unless the bands are inverted, so it needn't be nearer the real one than the gap without."], "structure": {"cell": {"a": 6.896, "c": 18.559}, "sites": [["Bi", "4d", "1/3", "2/3", 0.02], ["Bi", "4d", "1/3", "2/3", 0.3137], ["In", "4c", 0, 0, 0.1509], ["S", "6f", 0.2833, 0, 0.25], ["S", "12g", 0.0316, 0.348, 0.9142]], "relaxed_in": "r²SCAN+rVV10", "starting_structure": "a calculated one from the Alexandria database"}, "values": {"mean_linear_expansion_at_300_K_1e-6_per_K": 10.0, "expansion_by_axis_at_300_K_1e-6_per_K": {"a": 9.2, "b": 9.2, "c": 11.6}, "thermal_pressure_by_axis_at_300_K_MPa_per_K": {"a": 2.2, "b": 2.2, "c": 2.1}, "compliances_at_0_K_per_TPa": {"S11 + S12": 11.4, "S13": -7.36, "S33": 20.6}, "mean_linear_expansion_by_temperature_1e-6_per_K": {"100 K": 6.5, "200 K": 9.2, "300 K": 10.0, "400 K": 10.3, "500 K": 10.5, "700 K": 10.6, "1000 K": 10.6, "1300 K": 10.7}, "mean_linear_expansion_from_300_to_1000_K_1e-6_per_K": 10.5, "fully_quasi_harmonic_expansion_at_300_K_1e-6_per_K": 10.5, "mean_gruneisen_parameter_at_300_K": 1.41, "mean_frequency_by_third_of_the_modes_cm-1": {"lowest": 61, "middle": 145, "highest": 256}, "gruneisen_parameter_by_third_of_the_modes": {"lowest": 1.0, "middle": 1.5, "highest": 1.8}, "part_of_mean_expansion_by_third_of_the_modes_1e-6_per_K": {"lowest": 2.4, "middle": 3.5, "highest": 4.0}, "thermal_pressure_at_300_K_MPa_per_K": 2.2, "zero_point_swelling_percent_of_volume": 0.4, "volume_at_300_K_Å3_per_atom": 25.74, "density_at_300_K_g_per_cm3": 5.82, "static_bulk_modulus_GPa": 73, "bulk_modulus_at_0_K_GPa": 72, "bulk_modulus_at_300_K_GPa": 70, "heat_capacity_at_constant_pressure_at_300_K_J_per_K_mol_atoms": 23.9, "specific_heat_at_300_K_J_per_g_K": 0.264, "calculated_wavevectors": [{"at": "A", "percent_of_zone": 25.0, "modes_as_cm-1_and_gruneisen_parameter": [[18, -0.2], [18, -0.2], [18, -0.2], [18, -0.2], [34, 1.1], [34, 1.1], [39, 2.8], [39, 2.8], [39, 2.8], [39, 2.8], [46, 1.6], [46, 1.6], [53, -1.9], [53, -1.9], [58, 2.0], [58, 2.0], [58, 2.0], [58, 2.0], [66, 1.0], [66, 1.0], [80, 2.0], [80, 2.0], [80, 2.0], [80, 2.0], [97, 1.2], [97, 1.2], [104, 1.0], [104, 1.0], [104, 1.0], [104, 1.0], [116, 1.0], [116, 1.0], [116, 1.0], [116, 1.0], [123, 1.5], [123, 1.5], [129, 1.4], [129, 1.4], [129, 1.4], [129, 1.4], [137, 1.1], [137, 1.1], [139, 1.3], [139, 1.3], [139, 1.3], [139, 1.3], [153, 1.4], [153, 1.4], [153, 1.4], [153, 1.4], [159, 1.1], [159, 1.1], [166, 0.6], [166, 0.6], [177, 1.88], [177, 1.88], [177, 1.88], [177, 1.88], [193, 2.07], [193, 2.07], [193, 2.07], [193, 2.07], [224, 2.0], [224, 2.0], [224, 2.0], [224, 2.0], [228, 1.32], [228, 1.32], [241, 2.07], [241, 2.07], [241, 2.07], [241, 2.07], [254, 1.42], [254, 1.42], [265, 1.87], [265, 1.87], [265, 1.87], [265, 1.87], [271, 2.03], [271, 2.03], [271, 2.03], [271, 2.03], [290, 1.21], [290, 1.21], [298, 1.68], [298, 1.68], [305, 1.67], [305, 1.67], [310, 1.51], [310, 1.51]]}, {"at": "L", "percent_of_zone": 75.0, "modes_as_cm-1_and_gruneisen_parameter": [[31, 2.9], [31, 2.9], [35, -0.7], [35, -0.7], [38, 0.1], [38, 0.1], [42, -0.2], [42, -0.2], [43, 0.8], [43, 0.8], [44, 0.6], [44, 0.6], [49, 1.4], [49, 1.4], [53, 0.6], [53, 0.6], [60, 0.7], [60, 0.7], [67, 1.6], [67, 1.6], [74, 0.7], [74, 0.7], [88, 0.9], [88, 0.9], [92, 1.4], [92, 1.4], [103, 1.5], [103, 1.5], [106, 1.3], [106, 1.3], [113, 1.7], [113, 1.7], [117, 1.3], [117, 1.3], [123, 1.4], [123, 1.4], [123, 1.8], [123, 1.8], [129, 1.1], [129, 1.1], [132, 1.3], [132, 1.3], [138, 0.9], [138, 0.9], [140, 1.6], [140, 1.6], [147, 1.4], [147, 1.4], [151, 1.6], [151, 1.6], [156, 1.3], [156, 1.3], [166, 1.8], [166, 1.8], [172, 1.35], [172, 1.35], [179, 1.83], [179, 1.83], [185, 2.2], [185, 2.2], [196, 2.03], [196, 2.03], [204, 1.88], [204, 1.88], [215, 2.45], [215, 2.45], [222, 1.76], [222, 1.76], [234, 2.1], [234, 2.1], [240, 2.35], [240, 2.35], [243, 1.47], [243, 1.47], [254, 1.87], [254, 1.87], [265, 1.81], [265, 1.81], [277, 1.73], [277, 1.73], [282, 1.88], [282, 1.88], [292, 1.76], [292, 1.76], [295, 1.55], [295, 1.55], [297, 1.4], [297, 1.4], [305, 1.51], [305, 1.51]]}]}, "ground_state": {"method": "r²SCAN+rVV10", "program": "dft", "energy_above_hull_meV_per_atom": 69, "magnetic_order": "none"}, "notes_on_the_results": {"notes": ["As a check, a set that samples the zone more coarsely (one special wavevector, in a supercell of 60 atoms) gives a mean coefficient of 9.9 × 10⁻⁶/K and a mean Grüneisen parameter of 1.40, both at 300 K. Along an axis the two sets' coefficients differ by up to 0.1 × 10⁻⁶/K. Both sets were chosen by the learned potentials PET-OMAD and PET-MAD, which give 19.2 and 11.2 × 10⁻⁶/K for the mean coefficient at 300 K, on structures that the potentials relaxed and DFT didn't.", "In the coarser set of wavevectors, the Grüneisen parameters of the groups of modes differ by up to 0.08, and their mean frequencies by up to 1%.", "Modes with a negative Grüneisen parameter cancel 2% of what the rest adds to the mean coefficient. In the coarser set that share is 2%.", "In DFT the crystal has no imaginary mode at the wavevectors that were calculated for these numbers, near the volume that zero-point motion gives it. It is stable throughout the zone in the learned potentials PET-OMAD, PET-MAD and PET-OMat, on structures that the potentials relaxed and DFT didn't.", "A separate calculation of its harmonic spectrum, by frozen waves, found no imaginary mode at its own wavevectors."]}, "run_times": {"this_property": ["The learned potential PET-OMAD, relaxation, and quasi-harmonic phonons in supercells (30-atom unit cell): 7.6 min on 4 vCPUs (AMD EPYC).", "The learned potential PET-MAD, relaxation, and quasi-harmonic phonons in supercells (30-atom unit cell): 10 min on 4 vCPUs (AMD EPYC).", "The learned potential PET-OMat, relaxation, and quasi-harmonic phonons in supercells (30-atom unit cell): 7.8 min on 4 vCPUs (AMD EPYC).", "r²SCAN+rVV10 single point, 148 runs: from 8 s (30 atoms, 72 k-points) to 9.2 min (60 atoms, 36 k-points) on 16 vCPUs, summing to 7.8 h.", "Together these used 126 vCPU-hours."]}}